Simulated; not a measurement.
{"formula": "C18H20N4", "space_group": "P-1", "property": "band gap under pressure", "method": {"name": "r²SCAN+rVV10, from cells of slightly less and more volume with the shape and atoms relaxed, at 0 K", "program": "dft", "known_error": "In our tests of r²SCAN on nine mostly stiff crystals without moments, the gap's dE/d ln V was on average 1.0 eV from the measured one and its dE/dP 7 meV per GPa, though a soft crystal's error per GPa can be many times that."}, "notes": ["Its molecules, chains or layers are only weakly bound to one another, so the modulus, and any slope per GPa, is rough.", "The remaining notes are on the crystal's structure and ground state.", "In a crystal of molecules, the gap in r²SCAN+rVV10 was typically 35 to 45% narrower than by G₀W₀ in our tests."], "values": {"gap_slope_with_pressure_meV_per_GPa": -155, "gap_slope_with_log_volume_eV": 1.52, "least_direct_gap_slope_with_log_volume_eV": 1.45, "hydrostatic_bulk_modulus_GPa": 9.8}, "structure": {"cell": {"a": 5.529, "b": 8.239, "c": 8.733, "alpha": 72.75, "beta": 75.86, "gamma": 85.79}, "sites": [["C", "2i", 0.0149, 0.2945, 0.0117], ["C", "2i", 0.0714, 0.104, 0.2657], ["C", "2i", 0.1404, 0.2516, 0.1373], ["C", "2i", 0.1235, 0.9921, 0.7365], ["C", "2i", 0.1797, 0.809, 0.9795], ["C", "2i", 0.3074, 0.6332, 0.5003], ["C", "2i", 0.3253, 0.7666, 0.1063], ["C", "2i", 0.4476, 0.5972, 0.3396], ["C", "2i", 0.4677, 0.5883, 0.6263], ["H", "2i", 0.0612, 0.4065, 0.9074], ["H", "2i", 0.1683, 0.0635, 0.3646], ["H", "2i", 0.1802, 0.1094, 0.6389], ["H", "2i", 0.134, 0.5594, 0.5503], ["H", "2i", 0.2878, 0.332, 0.1361], ["H", "2i", 0.255, 0.7676, 0.4742], ["H", "2i", 0.365, 0.613, 0.7414], ["H", "2i", 0.3645, 0.332, 0.4186], ["H", "2i", 0.3868, 0.3198, 0.7122], ["H", "2i", 0.4693, 0.8588, 0.0906], ["N", "2i", 0.2497, 0.9504, 0.8548], ["N", "2i", 0.2871, 0.6299, 0.2248]], "relaxed_in": "r²SCAN+rVV10", "starting_structure": "a measured one from the Crystallography Open Database"}, "ground_state": {"method": "r²SCAN+rVV10", "program": "dft", "energy_above_hull_meV_per_atom": 184, "band_gap_eV": 3.11, "magnetic_order": "none"}, "notes_on_the_results": {"notes": ["With 2% less and more volume (steps of 0.02 in ln V), and the shape and atoms relaxed, the pressure changes by +0.22 and −0.18 GPa, which is a bulk modulus of 9.8 GPa. Each 1% of volume changes a by 0.68%, b by 0.33% and c by −0.03%, and the angles too.", "The r²SCAN+rVV10 gap changes by −31 meV when squeezed and by +30 meV when stretched, so dE/d ln V is 1.52 eV and dE/dP is −154.9 meV per GPa.", "The least direct gap changes by −30 meV when squeezed and by +28 meV when stretched, so its dE/d ln V is 1.45 eV and its dE/dP is −147.2 meV per GPa.", "The remaining notes are on the crystal's structure and ground state.", "Its volume ends 7% smaller than in the measured structure from which it began. The calculation leaves out thermal and zero-point expansion."]}, "run_times": {"this_property": ["r²SCAN+rVV10 relaxation in a fixed cell, 11 runs (42 atoms, 112 k-points): from 15 s (1 step) to 96 s (10 steps) on 16 vCPUs, summing to 6.8 min.", "r²SCAN+rVV10 single point with band energies, 3 runs (42 atoms, 36 k-points): from 6 s (bands at 69 k-points) to 9 s (bands at 77 k-points) on 16 vCPUs (AMD EPYC), summing to 24 s.", "Together these used 1.9 vCPU-hours."]}}